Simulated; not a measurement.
{"material": "CuAu(101) on SiO₂(111) (α-cristobalite structure)", "family": "metal films on oxides and halides", "design": {"metal": "CuAu(101)", "substrate": "cristobalite-SiO2(111)"}, "interface": "CuAu(101) on SiO₂(111) (α-cristobalite structure)", "metal_structure": "L1₀", "model": "A clean film on a clean face, at 0 K. It is strained to a common cell with at least six of its atoms to a layer, and never to a smaller one or a multiple of that, even where the two lattices match, so it usually meets the face at many different sites. The work of adhesion is the work to part them, or twice the metal's surface energy if that is less. The contact angle follows from it by the Young–Dupré equation.", "method": "r²SCAN+rVV10 with PAW, in the DFT code. The learned potential PET-MAD searched for the face's reconstruction and the film's placing, and DFT relaxed the lowest that it found, with the ceramic's lower half held and the film's outer layers rigid. There is no dipole correction. The film was laid on two reconstructions. The first is from a search of the face's smallest cell, and the second is the lowest that fits this cell from further searches, of larger cells too. The work is counted from the more stable interface, which is the second, to the lower of the two bare slabs and of the two free films. The structures, the distances and the work before the sides relax are that interface's. Each material's crystal, the ceramic's surface energy and the metal's were calculated once beforehand, and aren't among this design's timed runs. The crystals are from the DFT code, and a surface energy whose method isn't given above is from the DFT code.", "check_against_measurements": {"summary": "The work of adhesion was compared with published wetting, mostly read at second hand (Harding 1970, Ogino 1973, Li 1992, Gladkikh 2015, and others). Nearly all is of liquid drops, whose works were divided by 0.78, the median ratio of the liquids' measured tensions to the calculated surface energies. On 46 pairs, changes were 0.73 J/m² off, against 0.84 for predicting none, but changes of substrate alone were no better than predicting none, and Fe, Co and Ni on silica came out about 1 J/m² too low. So the least change is supported only for a change of metal. A single contact angle, fitted to all pairs, does better, at 0.60. Pairs that reacted in the laboratory were left out, though some are allowed here, such as Ti on MgO. The angle was not scored, and the height and the barrier are unchecked. Three pairs that were found later, on Y₂O₃ and BaTiO₃, were missed by 0.4 to 0.6 J/m², and leave those figures nearly as they are. Only 16 of the listed crystals were compared, so the rest are unchecked, as are films of Sb, Bi and compounds.", "properties": {"work of adhesion": {"bar": "missed, with an error in a change of 0.73 J/m² where at most 0.45 was allowed, and 73% of signs right where 80% were needed", "least_change_taken_as_resolved": "0.8 J/m²"}}, "failed": {"a work of adhesion's change between two substrates": "an error in a change of 0.68 J/m², against a bar of 0.45 and 0.60 for predicting no change"}}, "known_limit": "The work to part is the strained film's, while the metal's surface energy is the unstrained one. The contact angle, the cap on the work of adhesion and any interface energy therefore mix the two, and may be biased where the strain changes the film's area by over 5%, as it does in this cell. The size of that bias wasn't calculated.", "warnings": ["To fit the cell, the film is strained by over 7% in one direction, far more than a thick film would hold. The work to part is that strained film's, while the metal's surface energy, which sets the contact angle and caps the work of adhesion, is the unstrained one.", "The film is perfectly ordered, and none of its elements is let gather at a face. Its contact angle is only formal."], "caution": "Some of these results are doubtful; see the notes after them.", "work_of_adhesion_J_per_m2": 0.24, "work_to_part_J_per_m2": 0.24, "work_to_part_before_sides_relax_J_per_m2": 0.24, "work_to_part_by_PET_MAD_J_per_m2": 0.09, "given_back_as_sides_relax_J_per_m2": {"film": 0.0, "ceramic": 0.0}, "contact_angle_degrees": null, "metal_surface_energy_J_per_m2": 1.41, "ceramic_surface_energy_mean_of_both_faces_J_per_m2": null, "first_layer_above_highest_ceramic_atom_angstrom": null, "first_layer_to_nearest_ceramic_atom": null, "in_the_top_angstrom_of_a_cell_of_the_bare_face": "6 O and 4 Si, over the 2 cells that the film spans, for the reconstruction under the film", "area_angstrom2": 105.0, "film_principal_strains": [-0.0224, -0.0752], "angle_as_laid_between_film_shortest_in_plane_bond_and_face_shortest_repeat_degrees": 9.6, "k_mesh": [3, 2, 1], "electron_barrier_with_HSE06_edges_eV": 3.2, "ceramic_HSE06_gap_on_its_mesh_eV": 7.63, "barrier_range_over_the_middle_atoms_eV": 0.5, "barrier_definition": "The bulk's HSE06 conduction edge, lined up on the electrostatic potential at the slab's middle atoms, less the slab's r²SCAN+rVV10 Fermi level. The range is the span of those atoms' line-ups. That span is between single sites of a thin, relaxed slab, and isn't the mean's error. In 173 test designs the innermost atoms alone moved the mean by at most about 0.25 eV.", "crystals": ["SiO₂ is indexed in P41212, with a = 4.897 Å, c = 6.746 Å, as DFT relaxed it. It started from the Crystallography Open Database's entry 9009686, which PET-MAD relaxed first.", "CuAu is indexed in P4/mmm, with a = 2.845 Å, c = 3.533 Å, as DFT relaxed it. It started from the Crystallography Open Database's entry 9004223, which PET-MAD relaxed first."], "structure_relaxed_by_PET_MAD": {"cell_angstrom": [[3.463, 7.583, 0.0], [-10.388, 7.583, 0.0], [0.0, 0.0, 33.01]], "elements": ["Si", "Si", "O", "O", "O", "O", "O", "O", "Si", "Si", "O", "O", "O", "O", "O", "O", "Si", "Si", "O", "O", "Si", "Si", "O", "O", "Si", "Si", "O", "O", "O", "O", "O", "O", "Si", "Si", "O", "O", "O", "O", "O", "O", "Si", "Si", "O", "O", "Si", "Si", "O", "O", "Si", "Si", "O", "O", "O", "O", "O", "O", "Si", "Si", "O", "O", "O", "O", "O", "O", "Si", "Si", "O", "O", "Si", "Si", "O", "O", "Si", "Si", "O", "O", "O", "O", "O", "O", "Si", "Si", "O", "O", "O", "O", "O", "O", "Si", "Si", "O", "O", "Si", "Si", "O", "O", "Cu", "Cu", "Cu", "Cu", "Cu", "Cu", "Cu", "Cu", "Cu", "Au", "Au", "Au", "Au", "Au", "Au", "Au", "Au", "Au", "Cu", "Cu", "Cu", "Cu", "Cu", "Cu", "Cu", "Cu", "Cu", "Au", "Au", "Au", "Au", "Au", "Au", "Au", "Au", "Au", "Cu", "Cu", "Cu", "Cu", "Cu", "Cu", "Cu", "Cu", "Cu", "Au", "Au", "Au", "Au", "Au", "Au", "Au", "Au", "Au", "Cu", "Cu", "Cu", "Cu", "Cu", "Cu", "Cu", "Cu", "Cu", "Au", "Au", "Au", "Au", "Au", "Au", "Au", "Au", "Au"], "positions_angstrom": [[-5.518, 10.136, 6.587], [-2.056, 2.553, 6.587], [-5.874, 11.367, 5.529], [-2.411, 3.784, 5.529], [-0.776, 6.009, 5.5], [-7.701, 6.009, 5.5], [-4.474, 8.885, 6.311], [-1.011, 1.303, 6.311], [-5.589, 12.96, 5.773], [-2.127, 5.378, 5.773], [-6.952, 9.458, 6.882], [-0.026, 9.458, 6.882], [-1.386, 3.483, 7.754], [-4.848, 11.066, 7.754], [-6.877, 13.843, 6.253], [-3.414, 6.26, 6.253], [3.191, 7.64, 7.12], [-3.734, 7.64, 7.12], [1.288, 3.142, 7.768], [-2.175, 10.724, 7.768], [-8.193, 9.394, 7.914], [-1.268, 9.394, 7.914], [-9.209, 8.147, 7.672], [-2.284, 8.147, 7.672], [0.019, 3.789, 8.517], [-3.444, 11.372, 8.517], [0.3, 5.366, 8.651], [-6.625, 5.366, 8.651], [2.214, 7.22, 8.347], [-4.711, 7.22, 8.347], [-7.479, 9.394, 9.36], [-0.554, 9.394, 9.36], [1.39, 6.3, 9.413], [-5.535, 6.3, 9.413], [-0.203, 3.077, 9.958], [-3.666, 10.66, 9.958], [2.387, 5.367, 10.265], [-4.538, 5.367, 10.265], [0.516, 7.231, 10.412], [-6.409, 7.231, 10.412], [-6.932, 8.723, 10.718], [-0.007, 8.723, 10.718], [-5.673, 12.137, 10.861], [-2.21, 4.555, 10.861], [-1.303, 3.244, 11.119], [-4.766, 10.826, 11.119], [-5.673, 9.515, 11.377], [-2.21, 1.932, 11.377], [-6.925, 12.921, 11.508], [-3.463, 5.339, 11.508], [-2.973, 6.814, 11.917], [-6.436, 14.394, 11.924], [-8.071, 8.687, 11.818], [-1.142, 8.685, 11.822], [-0.594, 3.446, 12.583], [-4.06, 11.027, 12.586], [-8.958, 7.787, 12.784], [-2.037, 7.787, 12.784], [-7.756, 12.29, 12.748], [-4.285, 4.714, 12.758], [-1.147, 6.924, 13.849], [-8.062, 6.928, 13.845], [0.552, 1.27, 13.572], [-2.91, 8.854, 13.574], [-0.103, 2.684, 13.915], [-3.566, 10.268, 13.921], [2.107, 6.174, 15.025], [-4.816, 6.174, 15.044], [-8.101, 12.259, 14.324], [-4.636, 4.682, 14.334], [1.008, 3.701, 14.594], [-2.454, 11.287, 14.594], [-1.142, 7.072, 15.466], [-8.058, 7.07, 15.462], [-7.012, 8.301, 15.833], [-0.09, 8.304, 15.828], [-1.327, 2.193, 14.9], [-4.784, 9.779, 14.914], [-6.72, 11.726, 14.998], [-3.258, 4.144, 15.014], [-5.646, 9.186, 16.166], [-2.188, 1.603, 16.149], [-1.136, 5.499, 16.094], [-4.603, 13.078, 16.085], [-4.834, 8.024, 17.002], [2.091, 8.023, 16.986], [-5.791, 10.599, 17.059], [-2.317, 3.013, 17.055], [-5.928, 12.096, 16.369], [-2.471, 4.528, 16.385], [-9.522, 7.592, 15.929], [-2.597, 7.594, 15.943], [-3.979, 6.832, 16.312], [2.946, 6.831, 16.29], [-3.508, 5.522, 17.213], [-6.978, 13.099, 17.191], [1.387, 15.503, 20.701], [-0.93, 10.432, 20.708], [-4.914, 12.206, 20.736], [-8.7, 13.845, 20.682], [0.23, 12.981, 20.687], [-3.76, 14.734, 20.73], [-7.537, 16.388, 20.683], [-2.61, 17.257, 20.72], [-6.386, 18.919, 20.664], [0.37, 8.352, 19.843], [1.523, 10.89, 19.844], [-2.342, 12.586, 20.649], [-6.204, 14.294, 19.913], [2.678, 13.427, 19.809], [-1.191, 15.119, 20.654], [-5.06, 16.816, 19.891], [-3.5, 10.063, 20.65], [-3.905, 19.333, 19.906], [3.29, 14.664, 22.153], [0.989, 9.62, 22.15], [-2.917, 11.323, 22.972], [-6.845, 13.043, 22.221], [2.135, 12.134, 22.127], [-1.764, 13.857, 22.969], [-5.69, 15.57, 22.22], [-0.608, 16.376, 22.972], [-4.533, 18.111, 22.202], [-1.445, 9.159, 23.035], [-0.296, 11.692, 23.026], [-4.389, 13.489, 23.042], [-8.141, 15.128, 23.062], [0.865, 14.212, 23.027], [-3.241, 16.021, 23.038], [-6.975, 17.655, 23.063], [-2.079, 18.541, 23.039], [-5.838, 20.182, 23.066], [1.239, 15.573, 25.294], [-1.069, 10.518, 25.294], [-4.916, 12.203, 25.294], [-8.764, 13.888, 25.294], [0.085, 13.046, 25.294], [-3.762, 14.73, 25.294], [-7.61, 16.416, 25.294], [-2.608, 17.258, 25.294], [-6.455, 18.943, 25.294], [0.278, 8.412, 25.294], [1.432, 10.939, 25.294], [-2.416, 12.624, 25.294], [-6.263, 14.309, 25.294], [2.586, 13.467, 25.294], [-1.261, 15.152, 25.294], [-5.109, 16.837, 25.294], [-3.57, 10.097, 25.294], [-3.954, 19.364, 25.294], [2.753, 14.91, 27.51], [0.445, 9.855, 27.51], [-3.403, 11.54, 27.51], [-7.25, 13.225, 27.51], [1.599, 12.382, 27.51], [-2.248, 14.068, 27.51], [-6.096, 15.752, 27.51], [-1.094, 16.595, 27.51], [-4.942, 18.28, 27.51], [-2.056, 9.434, 27.51], [-0.902, 11.961, 27.51], [-4.749, 13.646, 27.51], [-8.597, 15.331, 27.51], [0.252, 14.489, 27.51], [-3.595, 16.174, 27.51], [-7.442, 17.859, 27.51], [-2.441, 18.701, 27.51], [-6.288, 20.386, 27.51]]}, "structure_relaxed_by_DFT": {"cell_angstrom": [[3.463, 7.583, 0.0], [-10.388, 7.583, 0.0], [0.0, 0.0, 33.01]], "elements": ["Si", "Si", "O", "O", "O", "O", "O", "O", "Si", "Si", "O", "O", "O", "O", "O", "O", "Si", "Si", "O", "O", "Si", "Si", "O", "O", "Si", "Si", "O", "O", "O", "O", "O", "O", "Si", "Si", "O", "O", "O", "O", "O", "O", "Si", "Si", "O", "O", "Si", "Si", "O", "O", "Si", "Si", "O", "O", "O", "O", "O", "O", "Si", "Si", "O", "O", "O", "O", "O", "O", "Si", "Si", "O", "O", "Si", "Si", "O", "O", "Si", "Si", "O", "O", "O", "O", "O", "O", "Si", "Si", "O", "O", "O", "O", "O", "O", "Si", "Si", "O", "O", "Si", "Si", "O", "O", "Cu", "Cu", "Cu", "Cu", "Cu", "Cu", "Cu", "Cu", "Cu", "Au", "Au", "Au", "Au", "Au", "Au", "Au", "Au", "Au", "Cu", "Cu", "Cu", "Cu", "Cu", "Cu", "Cu", "Cu", "Cu", "Au", "Au", "Au", "Au", "Au", "Au", "Au", "Au", "Au", "Cu", "Cu", "Cu", "Cu", "Cu", "Cu", "Cu", "Cu", "Cu", "Au", "Au", "Au", "Au", "Au", "Au", "Au", "Au", "Au", "Cu", "Cu", "Cu", "Cu", "Cu", "Cu", "Cu", "Cu", "Cu", "Au", "Au", "Au", "Au", "Au", "Au", "Au", "Au", "Au"], "positions_angstrom": [[-5.518, 10.136, 6.587], [-2.056, 2.553, 6.587], [-5.874, 11.367, 5.529], [-2.411, 3.784, 5.529], [-0.776, 6.009, 5.5], [-7.701, 6.009, 5.5], [-4.474, 8.885, 6.311], [-1.011, 1.303, 6.311], [-5.589, 12.96, 5.773], [-2.127, 5.378, 5.773], [-6.952, 9.458, 6.882], [-0.026, 9.458, 6.882], [-1.386, 3.483, 7.754], [-4.848, 11.066, 7.754], [-6.877, 13.843, 6.253], [-3.414, 6.26, 6.253], [3.191, 7.64, 7.12], [-3.734, 7.64, 7.12], [1.288, 3.142, 7.768], [-2.175, 10.724, 7.768], [-8.193, 9.394, 7.914], [-1.268, 9.394, 7.914], [-9.209, 8.147, 7.672], [-2.284, 8.147, 7.672], [0.019, 3.789, 8.517], [-3.444, 11.372, 8.517], [0.3, 5.366, 8.651], [-6.625, 5.366, 8.651], [2.214, 7.22, 8.347], [-4.711, 7.22, 8.347], [-7.479, 9.394, 9.36], [-0.554, 9.394, 9.36], [1.39, 6.3, 9.413], [-5.535, 6.3, 9.413], [-0.203, 3.077, 9.958], [-3.666, 10.66, 9.958], [2.387, 5.367, 10.265], [-4.538, 5.367, 10.265], [0.516, 7.231, 10.412], [-6.409, 7.231, 10.412], [-6.932, 8.723, 10.718], [-0.007, 8.723, 10.718], [-5.673, 12.137, 10.861], [-2.21, 4.555, 10.861], [-1.303, 3.244, 11.119], [-4.766, 10.826, 11.119], [-5.673, 9.515, 11.377], [-2.21, 1.932, 11.377], [-6.925, 12.921, 11.508], [-3.463, 5.339, 11.508], [-2.978, 6.82, 11.897], [-6.442, 14.398, 11.912], [-8.079, 8.684, 11.805], [-1.15, 8.686, 11.81], [-0.585, 3.456, 12.57], [-4.055, 11.036, 12.576], [-8.964, 7.787, 12.783], [-2.044, 7.788, 12.779], [-7.748, 12.272, 12.736], [-4.281, 4.708, 12.749], [-1.158, 6.925, 13.835], [-8.068, 6.93, 13.835], [0.54, 1.274, 13.552], [-2.929, 8.856, 13.549], [-0.103, 2.692, 13.911], [-3.567, 10.273, 13.917], [2.116, 6.18, 14.991], [-4.82, 6.179, 15.026], [-8.091, 12.258, 14.319], [-4.632, 4.685, 14.333], [1.014, 3.702, 14.581], [-2.448, 11.285, 14.58], [-1.141, 7.073, 15.461], [-8.054, 7.072, 15.462], [-7.007, 8.306, 15.81], [-0.091, 8.31, 15.795], [-1.329, 2.201, 14.876], [-4.781, 9.783, 14.9], [-6.712, 11.724, 14.983], [-3.254, 4.153, 15.001], [-5.642, 9.191, 16.163], [-2.187, 1.608, 16.136], [-1.137, 5.5, 16.068], [-4.6, 13.078, 16.065], [-4.83, 8.029, 16.984], [2.094, 8.028, 16.95], [-5.783, 10.603, 17.04], [-2.315, 3.016, 17.025], [-5.928, 12.1, 16.365], [-2.47, 4.532, 16.382], [-9.519, 7.597, 15.907], [-2.603, 7.596, 15.915], [-3.979, 6.832, 16.308], [2.948, 6.835, 16.272], [-3.51, 5.525, 17.193], [-6.982, 13.102, 17.155], [1.373, 15.494, 20.654], [-0.939, 10.446, 20.662], [-4.922, 12.2, 20.682], [-8.704, 13.86, 20.676], [0.223, 12.984, 20.645], [-3.765, 14.744, 20.67], [-7.55, 16.376, 20.67], [-2.621, 17.255, 20.67], [-6.397, 18.909, 20.664], [0.363, 8.356, 19.853], [1.528, 10.887, 19.867], [-2.354, 12.593, 20.624], [-6.219, 14.294, 19.903], [2.689, 13.415, 19.817], [-1.198, 15.12, 20.622], [-5.083, 16.819, 19.846], [-3.507, 10.06, 20.623], [-3.929, 19.342, 19.904], [3.273, 14.664, 22.15], [0.969, 9.617, 22.145], [-2.929, 11.326, 22.923], [-6.84, 13.042, 22.193], [2.125, 12.151, 22.129], [-1.774, 13.854, 22.923], [-5.68, 15.58, 22.181], [-0.619, 16.382, 22.924], [-4.536, 18.087, 22.174], [-1.469, 9.168, 22.985], [-0.315, 11.698, 22.981], [-4.39, 13.487, 22.991], [-8.138, 15.125, 23.03], [0.838, 14.223, 22.983], [-3.235, 16.012, 22.992], [-6.985, 17.654, 23.03], [-2.083, 18.538, 22.991], [-5.83, 20.176, 23.029], [1.246, 15.562, 25.241], [-1.063, 10.507, 25.241], [-4.91, 12.192, 25.241], [-8.758, 13.877, 25.241], [0.092, 13.035, 25.241], [-3.756, 14.72, 25.241], [-7.603, 16.405, 25.241], [-2.602, 17.247, 25.241], [-6.449, 18.932, 25.241], [0.284, 8.401, 25.241], [1.438, 10.928, 25.241], [-2.409, 12.613, 25.241], [-6.257, 14.298, 25.241], [2.592, 13.456, 25.241], [-1.255, 15.141, 25.241], [-5.102, 16.826, 25.241], [-3.564, 10.086, 25.241], [-3.948, 19.353, 25.241], [2.759, 14.899, 27.457], [0.451, 9.844, 27.457], [-3.396, 11.529, 27.457], [-7.244, 13.214, 27.457], [1.605, 12.372, 27.457], [-2.242, 14.057, 27.457], [-6.09, 15.742, 27.457], [-1.088, 16.584, 27.457], [-4.935, 18.269, 27.457], [-2.05, 9.423, 27.457], [-0.896, 11.95, 27.457], [-4.743, 13.635, 27.457], [-8.59, 15.32, 27.457], [0.259, 14.478, 27.457], [-3.589, 16.163, 27.457], [-7.436, 17.848, 27.457], [-2.434, 18.69, 27.457], [-6.282, 20.375, 27.457]]}, "notes_on_the_results": {"warnings": ["The face's reconstructions come from short searches, so the film or the bare face may prefer yet another.", "The film lies far from the ceramic, and its relaxation tested each atom's force but not the net pull on the film. So it may lie a little high, which would make the work to part a little low."], "why_null": "Values of ceramic_surface_energy_mean_of_both_faces_J_per_m2, first_layer_above_highest_ceramic_atom_angstrom, first_layer_to_nearest_ceramic_atom and contact_angle_degrees that aren't known to be sound are left out."}, "run_times": ["search of a film's placings with PET-MAD (168 atoms): 330 s on 16 vCPUs (AMD EPYC).", "r²SCAN+rVV10 relaxation of a slab, 5 runs (72 to 168 atoms): 99 to 581 s each on 16 vCPUs (AMD EPYC, Intel Xeon).", "r²SCAN+rVV10 single point of a bare slab, 2 runs (96 atoms): 26 to 58 s each on 16 vCPUs (AMD EPYC, Intel Xeon).", "r²SCAN+rVV10 single point of a bare film in the DFT code, 2 runs (72 atoms): 84 to 219 s each on 16 vCPUs (Intel Xeon).", "r²SCAN+rVV10 single point of a joined cell, 2 runs (168 atoms): 142 to 149 s each on 16 vCPUs (AMD EPYC).", "r²SCAN+rVV10 single point of a crystal (12 atoms): 40 s on 16 vCPUs (Intel Xeon).", "HSE06 single point of a crystal (12 atoms): 16 s on 16 vCPUs (Intel Xeon).", "search of a film's placings with PET-MAD (168 atoms): 123 s on 16 vCPUs (Intel Xeon).", "r²SCAN+rVV10 relaxation of a joined cell (168 atoms): 750 s on 16 vCPUs (Intel Xeon).", "r²SCAN+rVV10 relaxation of a bare slab, 2 runs (96 atoms): 75 to 134 s each on 16 vCPUs (AMD EPYC, Intel Xeon).", "r²SCAN+rVV10 relaxation of a bare film in the DFT code, 2 runs (72 atoms): 98 to 142 s each on 16 vCPUs (AMD EPYC, Intel Xeon)."]}